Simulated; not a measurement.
{"formula": "CdPaPuO6", "space_group": "P4_2nm", "property": "magnetic ground state among collinear orders", "method": {"name": "r²SCAN", "program": "dft", "known_error": "On compounds of Ce, Yb and the actinides in our tests, it told rightly whether a magnet has a net moment or is an antiferromagnet in 29 of 41, and gave moments to 30 of 43 that have no magnetic order."}, "notes": ["The moments are spins alone, and a site's is that within a sphere whose radius is about 0.4 of its atom's shortest bond.", "The values with spin–orbit coupling rest on a further run, with no atom moved and the spins started along c. All the others leave it out. A small change in an actinide's spin doesn't show that the coupling matters little.", "Few compounds of Pa have been made, so a missing competing phase is likelier than usual.", "A partly filled 5f shell has several states in r²SCAN, and a calculation can end in one that is up to 0.1 eV per atom above the lowest, with another gap and another ranking of the magnetic orders.", "The moments on plutonium are the spins alone, without the orbital moment, which opposes the spin and is usually as large or larger. The real moments on plutonium, and their order, may be quite different, or they may vanish.", "r²SCAN puts the filled 5f levels of plutonium too high and the empty ones too low, so the real gap may be much wider than r²SCAN's, as it was by 1.5 to 2 eV in our tests of three dioxides."], "caution": "Some of these results are doubtful; see the notes after them.", "structure": {"cell": {"a": 5.067, "c": 10.416}, "sites": [["Cd", "2a", 0, 0, 0], ["Pa", "2a", 0, 0, 0.3322], ["Pu", "2a", 0, 0, 0.6676], ["O", "4c", 0.1802, 0.1802, 0.5024], ["O", "4c", 0.1986, 0.1986, 0.8231], ["O", "4c", 0.2034, 0.2034, 0.1752]], "relaxed_in": "r²SCAN", "starting_structure": "a calculated one from the Alexandria database"}, "values": {"magnetic_order": "antiferromagnetic", "kind_of_order_is_decided_in_this_method": false, "net_moment_μB_per_formula_unit": 0.0, "site_moments_μB": {"Pu": [2.73, -2.73]}, "with_spin_orbit": {"sizes_of_spin_moments_μB": {"Pu": 2.55}}, "without_it_on_the_same_k_points": {"sizes_of_spin_moments_μB": {"Pu": 2.73}}, "list_of_orders_from_another_structure_or_filling": [{"order": "the ground state's order (spins opposed in half of the Pu–Pu pairs at 5.13 Å and half at 6.28 Å)", "energy_meV_per_magnetic_atom": -211}, {"order": "parallel spins", "energy_meV_per_magnetic_atom": 0}, {"order": "spins opposed in none of the Pu–Pu pairs at 5.13 Å and half at 6.28 Å", "energy_meV_per_magnetic_atom": 1.7}, {"order": "spins opposed in none of the Pu–Pu pairs at 5.13 Å and all at 6.28 Å", "energy_meV_per_magnetic_atom": 3.4}, {"order": "spins opposed in all of the Pu–Pu pairs at 5.13 Å and half at 6.28 Å", "energy_meV_per_magnetic_atom": 4.6}]}, "ground_state": {"method": "r²SCAN", "program": "dft", "energy_above_hull_meV_per_atom": 66}, "notes_on_the_results": {"notes": ["By their coarse meshes of k-points, the list's energies can be several meV off.", "The runs in the list of orders had another structure, spin state or filling of the orbitals than the ground state, so their energies don't measure the coupling of its spins.", "Spins are opposed in half of the Pu–Pu pairs at 5.07 Å and in half at 6.32 Å. The spins form (100) layers 2.5 Å apart, two up and two down.", "This is the lowest state found from eight collinear starts. The list's distances and energies, per Pu, are from rougher runs with fewer k-points, on the structure relaxed from parallel spins. With the two compared states relaxed and with the full k-points, this state lies 271 meV per Pu below parallel spins. The list leaves out the state without moments, which lies at +1793.", "Its orders lie further apart than couplings of spins could put them, mostly by their fillings of the 5f orbitals, so the order is in doubt."]}}